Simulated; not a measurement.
{"material": "amorphous Ge₄₇In₁₃Te₄₀", "nominal_atomic_percent": {"Ge": 47.0, "In": 13.0, "Te": 40.0}, "how_its_cells_were_made": "A learned potential (a NEP) cooled 6 melts of about 100 atoms (starting temperature 1200 K) at 0.7 K/ps, under 0.3 GPa, and another, PET-MAD, annealed them. VASP, in r²SCAN+rVV10 without spin, then relaxed each glass's atoms and volume at 0 K. The melts were cooled under a load, which was chosen to bring six trial glasses near their measured densities. So fast a quench leaves more disorder than a real glass has, and the composition may really crystallise or unmix.", "cell": "Number 3 of 6. One cell's values scatter about the glass's.", "atoms_in_the_cell": {"Ge": 46, "In": 12, "Te": 39}, "structure": {"method": "A learned potential's quench, last relaxed in r²SCAN+rVV10 by our DFT code.", "cubic_cell_side_angstrom": 14.165, "positions_angstrom": {"Ge": [[5.74, 3.27, 10.65], [1.0, 7.05, 9.55], [5.76, 7.92, 6.45], [11.19, 2.87, 12.63], [3.7, 1.82, 11.13], [10.31, 1.18, 0.06], [7.35, 8.76, 8.25], [4.62, 6.17, 7.86], [0.86, 6.39, 5.74], [1.77, 3.5, 6.71], [1.36, 8.93, 5.71], [3.8, 9.49, 6.41], [5.52, 3.88, 8.25], [7.75, 1.83, 10.75], [12.64, 6.49, 6.5], [2.62, 7.11, 11.7], [8.93, 11.92, 10.7], [6.94, 13.5, 13.69], [12.37, 0.19, 4.33], [0.35, 11.04, 4.69], [0.04, 3.04, 9.59], [8.1, 12.37, 5.13], [6.21, 1.59, 2.75], [9.81, 0.17, 4.92], [10.48, 11.92, 2.75], [12.02, 14.05, 1.76], [5.76, 13.2, 5.62], [6.26, 7.1, 4.08], [1.52, 5.65, 1.11], [4.82, 1.18, 4.77], [0.09, 10.99, 2.16], [7.1, 13.63, 10.1], [8.46, 1.91, 3.74], [7.27, 9.24, 12.66], [4.84, 3.4, 1.38], [2.82, 9.51, 12.97], [1.57, 9.39, 0.95], [8.11, 1.41, 13.15], [7.69, 3.96, 4.9], [6.3, 5.47, 11.86], [9.88, 3.16, 10.47], [9.98, 2.67, 2.0], [5.53, 13.03, 8.13], [11.59, 12.65, 8.45], [2.19, 5.83, 7.73], [4.08, 2.52, 6.74]], "In": [[10.48, 8.95, 5.09], [9.38, 5.14, 1.34], [10.6, 10.17, 9.26], [12.33, 11.91, 13.07], [1.76, 13.15, 5.76], [3.4, 12.94, 1.12], [1.3, 11.28, 9.4], [1.15, 3.71, 13.36], [11.66, 2.65, 8.44], [13.71, 2.31, 5.63], [10.37, 7.12, 12.37], [5.13, 7.77, 1.71]], "Te": [[3.32, 1.68, 13.92], [0.12, 7.52, 13.95], [5.19, 4.65, 4.38], [5.24, 10.12, 0.08], [11.43, 4.11, 5.96], [4.19, 11.36, 4.58], [2.6, 8.15, 3.0], [4.95, 7.41, 10.2], [7.99, 3.7, 7.44], [9.88, 0.39, 7.54], [14.08, 9.16, 8.08], [3.28, 0.48, 8.25], [3.97, 5.88, 14.02], [6.41, 13.19, 2.06], [8.04, 11.25, 7.52], [11.89, 10.06, 1.47], [0.33, 13.37, 1.1], [12.49, 7.43, 3.92], [8.77, 11.54, 13.42], [9.9, 7.86, 7.67], [11.94, 11.51, 5.27], [13.02, 5.53, 9.84], [1.52, 4.41, 4.11], [5.17, 12.98, 11.83], [12.08, 9.14, 11.46], [8.82, 6.24, 4.07], [4.13, 10.76, 8.74], [14.08, 13.58, 8.31], [1.45, 11.7, 12.17], [2.4, 4.22, 10.72], [8.29, 10.16, 3.63], [10.89, 13.72, 10.82], [12.58, 2.48, 2.52], [7.13, 3.73, 14.07], [11.83, 5.15, 13.8], [13.55, 1.82, 12.01], [8.79, 5.65, 10.54], [2.5, 0.76, 3.61], [8.71, 7.89, 0.43]]}}, "density": {"method": "The volume that VASP's r²SCAN+rVV10 gave after the learned potential's quench.", "known_error": "It was about 4% under the measured density in 32 chalcogenide glasses and films.", "g_per_cm3": 5.66}, "thermal_conductivity": {"method": "Calculated by the harmonic theory of Allen and Feldman, in r²SCAN+rVV10 without spin, by our plane-wave PAW DFT code. That relaxed the cell's atoms again at its volume, to 0.003 eV/Å, and found its force constants by perturbation theory, at 300 eV and Γ. They were interpolated to 4×4×4 wavevectors. The long-ranged forces of the Born charges are left out in this cell, where the filled and empty levels at that k-point, which may be a defect's, lie within 0.5 eV, and the levels there are smeared by 0.05 eV. A mode's diffusivity sums its couplings to the others by the heat flux, and we gave that sum's delta function a Gaussian's standard deviation of 0.36 meV, which is four spacings of the lower half of the modes. The modes have Bose–Einstein statistics, and the structure is frozen at every temperature. Anharmonicity, the long free paths of sound waves, any electrons' heat and a film's interfaces are left out.", "known_error": "It usually reads low, and it failed its check on changes. For about 35 chalcogenide glasses and films at room temperature, it gave a median of about 0.75 of the measured value, and 0.6 to 1.15 for eight in ten. Most bulk selenides read about 0.7, as did Ge₂Sb₂Te₅, the best-measured film, while one laboratory's films and two Te-rich glasses mostly read high. It followed the changes among bulk Ge–Ga–Se glasses, but among like tellurides it did worse than assuming none. Other temperatures are unchecked, and many such glasses soften or crystallise below 600 K.", "at_300_k_w_per_m_k": 0.177, "along_x_y_and_z_at_300_k_w_per_m_k": [0.182, 0.172, 0.178], "by_temperature_w_per_m_k": {"100 K": 0.162, "150 K": 0.171, "200 K": 0.175, "250 K": 0.176, "300 K": 0.177, "400 K": 0.178, "500 K": 0.179, "600 K": 0.179}}, "run_times": ["r²SCAN+rVV10 relaxation, perturbation theory and Allen–Feldman sums in our DFT code (97 atoms): 847 s on 16 vCPUs (AMD EPYC)."]}